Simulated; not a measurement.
{"formula": "CsUO2(NO3)3", "space_group": "R-3c", "property": "effective masses", "method": {"name": "r²SCAN without spin–orbit coupling or phonons, as the bare bands' conductivity masses, averaged over each edge's carriers at 300 K", "program": "The DFT code and BoltzTraP2 26.3.1"}, "notes": ["A carrier's mass is the harmonic mean over directions.", "The distance to the next band is the least at one k-point, among the states within 0.1 eV of the edge.", "A density-of-states mass gives the effective density of states at 300 K, and can lie under the conductivity mass where a band isn't parabolic.", "Values are capped at 50 mₑ. A heavier mass is only rough, and the interpolation's noise can make it far too light.", "In reality an actinide's 5f bands are much changed by spin–orbit coupling and by correlation, which are left out, so the figures for any edge that is made of them are only a rough guide.", "Coordinates of k are in the reciprocal axes of the conventional cell.", "The remaining notes are on the crystal's structure and ground state.", "Where empty 5f levels set the gap, that in r²SCAN can be far narrower than a hybrid functional's, and we haven't tested it against measurement.", "With spin–orbit coupling a gap in r²SCAN is usually too narrow, so it needn't be nearer the real one than the gap without."], "caution": "Some of these results are doubtful; see the notes after them.", "values": {"electron_mass_mₑ": "over 50", "electron_masses_by_direction_mₑ": {"in the ab plane": "over 50", "along c": "over 50"}, "electron_density_of_states_mass_mₑ": 49, "effective_density_of_conduction_states_at_300_K_per_cm3": 8.6e+21, "conduction_bottom_at": "zone-boundary point k = (0, 0.5, 1)", "distance_to_the_next_conduction_band_eV": 0.0, "hole_mass_mₑ": 48, "hole_masses_by_direction_mₑ": {"in the ab plane": "over 50", "along c": 34}, "hole_density_of_states_mass_mₑ": 35, "effective_density_of_valence_states_at_300_K_per_cm3": 5.2e+21, "valence_top_at": "Γ", "distance_to_the_next_valence_band_eV": 0.0}, "structure": {"cell": {"a": 9.688, "c": 19.514}, "sites": [["Cs", "6b", 0, 0, 0], ["U", "6a", 0, 0, 0.25], ["N", "18e", 0.3012, 0, 0.25], ["O", "12c", 0, 0, 0.1595], ["O", "18e", 0.4262, 0, 0.25], ["O", "36f", 0.0384, 0.4999, 0.9123]], "relaxed_in": "r²SCAN", "starting_structure": "a calculated one from the Materials Project"}, "ground_state": {"method": "r²SCAN", "program": "dft", "energy_above_hull_meV_per_atom": 0, "magnetic_order": "none"}, "notes_on_the_results": {"notes": ["The conduction band comes within 0.02 eV of its bottom at the zone-boundary point k = (0.5, 0, 0.5) too.", "Electrons, whose edge lies at the zone-boundary point k = (0, 0.5, 1): 14000 mₑ in the ab plane and 23000 along c, with a harmonic mean of 16000. Their band comes within 0.02 eV of that edge at the zone-boundary point k = (0.5, 0, 0.5), where the gap counts as direct. Their density-of-states mass, with all bands and valleys, is 49.1 mₑ. Two bands meet at the edge.", "The valence band comes within 0.02 eV of its top at the zone-boundary point k = (0.5, 0, 0.5) too.", "Holes, whose edge lies at Γ: 60 mₑ in the ab plane and 34.1 along c, with a harmonic mean of 47.9. Their band comes within 0.02 eV of that edge at the zone-boundary point k = (0.5, 0, 0.5), where the gap counts as direct. Their density-of-states mass, with all bands and valleys, is 35.0 mₑ. At the edge's own wavevector, the next band lies 0.01 eV lower. Among the states within 0.1 eV of the edge, that vertical distance falls to zero.", "The interpolation failed our checks on a uniform k-mesh of 125 points, so these masses are from one of 343, with any finer points near the band edges."], "on_the_method": {"known_error": "We have no test on bands as narrow as its electrons' and holes', whose masses depend strongly on the functional, and whose real carriers often hop as small polarons."}}, "run_times": {"this_property": ["r²SCAN single point with band energies, 9 runs (32 atoms, 3×3×3 k-mesh): from 14 s (bands at 19 k-points) to 93 s (bands at 320 k-points) on 16 vCPUs (AMD EPYC), summing to 7.6 min.", "r²SCAN single point with band energies, 2 runs (32 atoms, 3×3×3 k-mesh, bands at 2 k-points): 24 to 27 s each on 4 vCPUs (AMD EPYC).", "BoltzTraP2, band interpolation and Boltzmann transport, 2 runs (32 atoms, 14 bands): 4 s (19 irreducible k-points) and 6 s (261 irreducible k-points) on 4 vCPUs (Intel Xeon).", "Together these used 2.1 vCPU-hours."]}}